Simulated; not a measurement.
{"formula": "CaAgAlF6", "space_group": "P-31c", "property": "phonon spectrum", "method": {"name": "harmonic phonons by finite displacements in r²SCAN", "program": "Our DFT code for the forces and phonopy 4.13 for the interpolation, with our own scripts for the force constants and sums", "known_error": "In our tests of r²SCAN, 11 of 136 crystals with a measured structure had an imaginary mode, and in 7 crystals whose lowest mode was at 20i to 73i cm⁻¹, VASP's lay within 9 cm⁻¹ of it."}, "notes": ["The force constants are from frozen waves at 4 distinct wavevectors, on a superlattice that is at least 11 Å across.", "The LO–TO splitting is from Born charges and ε∞ found by perturbation theory in our DFT code with r²SCAN.", "The optical frequencies at Γ are without the shift of the longitudinal modes.", "The zone's boundary is listed only where a wave doubles the cell.", "The dispersion's lines are in the reciprocal axes of the conventional cell, and run from Γ up to the wave that doubles the primitive cell. A point with * is interpolated, which is least sure for the lowest branches, and can make a real mode imaginary. At ζ = 0 the longitudinal modes have their shift for that direction. A mode with * that lies below the lowest calculated one may be the interpolation's own error.", "A negative frequency is an imaginary one.", "The remaining notes are on the crystal's structure and ground state.", "r²SCAN puts Cu's and Ag's filled d levels too high, so such a compound's gap is typically 1 to 2 eV too narrow, and can close."], "caution": "Some of these results are doubtful; see the notes after them.", "structure": {"cell": {"a": 5.589, "c": 9.226}, "sites": [["Ag", "2b", 0, 0, 0], ["Ca", "2c", "1/3", "2/3", 0.25], ["Al", "2d", "2/3", "1/3", 0.25], ["F", "12i", 0.0593, 0.4028, 0.6401]], "relaxed_in": "r²SCAN", "starting_structure": "a calculated one from the Alexandria database"}, "values": {"has_imaginary_modes": true, "most_imaginary_frequency_cm-1": -29, "most_imaginary_at": "M", "highest_frequency_cm-1": 663, "optical_frequencies_at_gamma_cm-1": [16, 60, 60, 76, 77, 77, 84, 106, 106, 106, 108, 118, 118, 141, 141, 223, 234, 238, 238, 244, 251, 251, 258, 275, 275, 287, 287, 354, 354, 355, 355, 372, 372, 374, 374, 388, 390, 394, 406, 407, 407, 417, 417, 534, 537, 544, 572, 572, 573, 573, 636], "highest_longitudinal_frequency_at_gamma_cm-1": 663, "frequencies_at_zone_boundary_cm-1": {"M": [-29, 35, 50, 54, 66, 67, 73, 78, 82, 83, 85, 112, 123, 125, 144, 166, 182, 185, 189, 205, 218, 218, 234, 241, 245, 254, 264, 265, 277, 278, 353, 354, 361, 367, 371, 380, 380, 383, 390, 398, 402, 405, 417, 433, 436, 437, 537, 540, 549, 562, 578, 587, 605, 647], "L": [23, 23, 50, 50, 64, 64, 71, 71, 78, 78, 104, 104, 127, 127, 157, 157, 182, 182, 200, 200, 216, 216, 235, 235, 251, 251, 264, 264, 279, 279, 355, 355, 363, 363, 375, 375, 381, 381, 389, 389, 403, 403, 434, 434, 437, 437, 539, 539, 551, 551, 580, 580, 628, 628], "A": [34, 34, 34, 34, 52, 52, 90, 90, 99, 99, 99, 99, 101, 101, 126, 126, 126, 126, 237, 237, 245, 245, 245, 245, 251, 251, 281, 281, 281, 281, 356, 356, 356, 356, 371, 371, 371, 371, 391, 391, 407, 407, 413, 413, 413, 413, 536, 536, 573, 573, 573, 573, 635, 635]}, "dispersion_cm-1": {"(ζ, 0, 0)": {"ζ = 0": [0, 0, 0, 16, 60, 60, 76, 77, 78, 84, 106, 106, 108, 115, 118, 121, 141, 141, 223, 235, 238, 244, 244, 251, 251, 258, 275, 275, 287, 319, 354, 355, 355, 360, 372, 372, 374, 376, 388, 390, 394, 406, 407, 407, 417, 446, 534, 537, 544, 572, 572, 573, 636, 663], "ζ = 1/4*": [5, 25, 38, 45, 62, 63, 75, 82, 84, 92, 97, 113, 113, 120, 131, 136, 143, 153, 204, 221, 224, 240, 248, 251, 254, 257, 270, 273, 281, 291, 353, 358, 360, 363, 371, 372, 376, 379, 388, 390, 402, 405, 412, 426, 427, 441, 536, 539, 543, 573, 581, 589, 604, 656], "ζ = 5/12*": [-29, 33, 50, 56, 65, 68, 70, 77, 78, 84, 92, 112, 120, 127, 143, 164, 171, 177, 191, 208, 215, 231, 236, 244, 246, 255, 263, 268, 276, 278, 353, 355, 361, 367, 371, 379, 380, 382, 390, 398, 399, 407, 416, 432, 435, 438, 537, 540, 547, 568, 578, 586, 603, 649], "ζ = 1/2": [-29, 35, 50, 54, 66, 67, 73, 78, 82, 83, 85, 112, 123, 125, 144, 166, 182, 185, 189, 205, 218, 218, 234, 241, 245, 254, 264, 265, 277, 278, 353, 354, 361, 367, 371, 380, 380, 383, 390, 398, 402, 405, 417, 433, 436, 437, 537, 540, 549, 562, 578, 587, 605, 647]}, "(ζ, ζ, 0)": {"ζ = 0": [0, 0, 0, 16, 60, 60, 76, 77, 78, 84, 106, 106, 108, 115, 118, 121, 141, 141, 223, 235, 238, 244, 244, 251, 251, 258, 275, 275, 287, 319, 354, 355, 355, 360, 372, 372, 374, 376, 388, 390, 394, 406, 407, 407, 417, 446, 534, 537, 544, 572, 572, 573, 636, 663], "ζ = 1/3*": [33, 33, 62, 66, 66, 67, 75, 75, 83, 83, 87, 97, 130, 147, 147, 150, 179, 179, 187, 187, 222, 222, 238, 245, 245, 250, 265, 267, 278, 278, 345, 345, 371, 373, 374, 374, 386, 388, 388, 388, 398, 398, 424, 435, 435, 443, 538, 538, 553, 553, 589, 602, 602, 632], "ζ = 1/2": [-29, 35, 50, 54, 66, 67, 73, 78, 82, 83, 85, 112, 123, 125, 144, 166, 182, 185, 189, 205, 218, 218, 234, 241, 245, 254, 264, 265, 277, 278, 353, 354, 361, 367, 371, 380, 380, 383, 390, 398, 402, 405, 417, 433, 436, 437, 537, 540, 549, 562, 578, 587, 605, 647]}, "(0, 0, ζ)": {"ζ = 0": [0, 0, 0, 60, 60, 76, 77, 77, 79, 84, 106, 106, 106, 108, 118, 118, 141, 141, 235, 238, 238, 241, 244, 251, 251, 258, 275, 275, 287, 287, 354, 354, 355, 355, 372, 372, 374, 374, 390, 394, 406, 407, 407, 407, 417, 417, 534, 537, 572, 572, 573, 573, 635, 636], "ζ = 1/4*": [17, 17, 28, 50, 50, 69, 83, 87, 87, 89, 102, 106, 106, 106, 119, 119, 136, 136, 235, 240, 240, 240, 246, 249, 249, 256, 277, 277, 285, 285, 355, 355, 356, 356, 371, 371, 373, 373, 390, 393, 406, 407, 409, 409, 416, 416, 535, 537, 572, 572, 573, 573, 635, 636], "ζ = 1/2": [34, 34, 34, 34, 52, 52, 90, 90, 99, 99, 99, 99, 101, 101, 126, 126, 126, 126, 237, 237, 245, 245, 245, 245, 251, 251, 281, 281, 281, 281, 356, 356, 356, 356, 371, 371, 371, 371, 391, 391, 407, 407, 413, 413, 413, 413, 536, 536, 573, 573, 573, 573, 635, 635]}}, "density_of_states": {"bin_width_cm-1": 40, "percent_of_modes": [3, 11, 8, 8, 4, 7, 12, 2, 4, 16, 9, 1, 0, 6, 5, 3, 1], "percent_imaginary": 0.7}, "mean_frequency_cm-1": null, "zero_point_energy_meV_per_atom": null, "vibrational_entropy_J_per_K_mol_atoms": null, "isochoric_heat_capacity_J_per_K_mol_atoms": null}, "ground_state": {"method": "r²SCAN", "program": "our DFT code", "energy_above_hull_meV_per_atom": 61, "magnetic_order": "none"}, "notes_on_the_results": {"notes": ["There are imaginary modes at 1 of the 4 wavevectors that were calculated. The lowest calculated mode is 29i cm⁻¹ at M. It has 39% of its kinetic energy on Ag, 34% on Ca and 26% on F. Ca moves furthest. So the crystal would distort at 0 K, unless zero-point motion prevents it. Heat can make such a structure stable, which harmonic phonons can't show.", "The sums over the modes don't count as values, since they need every mode to be real. With every imaginary mode, which is 0.7% of all, taken as a real one of the same size, the sums over the zone give a mean frequency of 286 cm⁻¹, a zero-point energy of 53.3 meV per atom, and at 298 K an entropy of 25.9 and a heat capacity of 20.6 J/(K·mol of atoms). The lowest gap in the spectrum runs from 319 to 345 cm⁻¹."]}, "run_times": {"this_property": ["Our DFT code, r²SCAN single point, 13 runs (18 atoms, 4×4×4 k-mesh): 12 to 30 s each on 4 vCPUs (AMD EPYC), summing to 5.5 min.", "Our DFT code, r²SCAN single point, 35 runs (36 atoms, 32 k-points): 14 to 24 s each on 16 vCPUs, summing to 10 min.", "Our DFT code, r²SCAN DFPT permittivity and Born charges with their ground state (18 atoms, 48 k-points, further k-points of its own for the field's response): 22 s on 16 vCPUs (AMD EPYC).", "phonopy, phonon spectrum and thermal properties from given force constants (18 atoms): 13 s on 4 vCPUs (Intel Xeon).", "phonopy, phonon density of states from given force constants (18 atoms): 5 s on 4 vCPUs (Intel Xeon).", "phonopy, phonon dispersion from given force constants (18 atoms): 2 s on 4 vCPUs (Intel Xeon).", "Together these used 3.2 vCPU-hours."]}}